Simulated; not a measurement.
{"formula": "NbFe4Pd", "space_group": "F-43m", "property": "magnetic moments under pressure", "method": {"name": "r²SCAN, from cells of slightly less and more volume with the shape and atoms relaxed, at 0 K", "program": "dft", "known_error": "In our tests of r²SCAN on three strongly magnetic metals, the net moment's fall with pressure was within 12% of the measured one in two of them, but three times too small in YFe₂, and in 29 crystals whose d ln m/d ln V was 1 or more, another meta-GGA found no magnetic order in half, and typically differed by a factor of two in the rest."}, "notes": ["The remaining notes are on the crystal's structure and ground state.", "r²SCAN puts the magnetic metals Cr, Fe and Co too low in energy beside many of their compounds, so one that has been made can seem unstable, most of all where that element is among its competing phases.", "r²SCAN can give a metal moments that are too large, or that the real one lacks, and can choose the wrong order."], "structure": {"cell": {"a": 6.82}, "sites": [["Nb", "4a", 0, 0, 0], ["Fe", "16e", 0.6259, 0.6259, 0.6259], ["Pd", "4c", 0.25, 0.25, 0.25]], "relaxed_in": "r²SCAN", "starting_structure": "a calculated one from the Alexandria database"}, "values": {"log_moment_slope_with_log_volume": 0.87, "hydrostatic_bulk_modulus_GPa": 180}, "ground_state": {"method": "r²SCAN", "program": "dft", "energy_above_hull_meV_per_atom": 52, "magnetic_order": "ferrimagnetic"}, "notes_on_the_results": {"notes": ["With 2% less and more volume (steps of 0.02 in ln V), and the shape and atoms relaxed, in the same magnetic order, the pressure changes by +3.77 and −3.44 GPa, which is a bulk modulus of 180 GPa.", "The integral of the spin density's size, which is 2.10 μB per atom, changes by −1.76% when squeezed and by +1.74% when stretched, so d ln m/d ln V is 0.87. The net moment changes by −0.058 and +0.042 μB per formula unit."]}, "run_times": {"this_property": ["r²SCAN relaxation in a fixed cell, 3 runs (6 atoms, 10×10×10 k-mesh, spin-polarised, 3 steps): 14 to 18 s each on 16 vCPUs (Intel Xeon), summing to 49 s."]}}